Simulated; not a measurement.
{"formula": "Mg7FeSi4O16", "space_group": "P-1", "property": "Bader charges", "method": {"name": "r²SCAN+U (U = 2.5 eV on Fe), with Bader's analysis of the density", "program": "our DFT code", "known_error": "In our tests on over 100 crystals, our DFT code's and VASP's mean charges of an element differed by 0.01 e in the median, and by about 0.3 e at most, in perchlorates, where our DFT code's match a calculation with all the electrons."}, "notes": ["Sites are numbered by element in the order of the structure's list, and are given only where an element's atoms differ by 0.05 e or more.", "A Bader charge is not an oxidation state: in a salt it's usually smaller, and in an alloy it also counts how the atoms share the space.", "Our own script averages the atoms' charges, and gives any maximum of the density on a bond between two like atoms of a non-metal or metalloid to those atoms.", "The remaining notes are on the crystal's structure and ground state.", "In our tests on oxides, the gap in r²SCAN with a U missed measured ones by 0.5 eV on average, and was about as often too wide as too narrow.", "r²SCAN+U can choose the wrong magnetic order, or give one to a crystal that really has none."], "caution": "The crystal's structure or ground state is in some doubt; see the notes after the results.", "values": {"mean_charges_e": {"Mg": 1.77, "Fe": 1.46, "Si": 3.3, "O": -1.69}, "charges_of_unlike_sites_e": {"O1": -1.66, "O2": -1.66, "O3": -1.7, "O4": -1.71, "O5": -1.66, "O6": -1.7, "O7": -1.71, "O8": -1.7}, "mean_basin_volumes_Å3": {"Mg": 4.7, "Fe": 9.8, "Si": 2.8, "O": 14.8}}, "structure": {"cell": {"a": 4.771, "b": 5.98, "c": 10.219, "alpha": 89.87, "beta": 89.87, "gamma": 89.7}, "sites": [["Mg", "1a", 0, 0, 0], ["Mg", "1c", 0, 0.5, 0], ["Mg", "1f", 0.5, 0, 0.5], ["Mg", "2i", 0.0095, 0.7494, 0.2757], ["Mg", "2i", 0.493, 0.7506, 0.7784], ["Fe", "1h", 0.5, 0.5, 0.5], ["Si", "2i", 0.0721, 0.2463, 0.4035], ["Si", "2i", 0.4261, 0.2499, 0.9064], ["O", "2i", 0.2107, 0.2469, 0.5519], ["O", "2i", 0.2146, 0.4621, 0.3315], ["O", "2i", 0.2255, 0.029, 0.3367], ["O", "2i", 0.2348, 0.7502, 0.0909], ["O", "2i", 0.2676, 0.7542, 0.5954], ["O", "2i", 0.277, 0.0338, 0.8372], ["O", "2i", 0.2773, 0.249, 0.0531], ["O", "2i", 0.2779, 0.4679, 0.8376]], "relaxed_in": "r²SCAN+U (U = 2.5 eV on Fe)", "starting_structure": "a calculated one from the Materials Project"}, "ground_state": {"method": "r²SCAN+U", "program": "our DFT code", "energy_above_hull_meV_per_atom": 1, "magnetic_order": "ferromagnetic", "kind_of_order_is_decided_in_this_method": false}, "notes_on_the_results": {"notes": ["The remaining notes are on the crystal's structure and ground state.", "The magnetic order is undecided, since the lowest states are too close to rank with confidence.", "The gap depends on the order: in r²SCAN+U and on the same k-points, another state, with opposed spins and no net moment, has a gap that is 0.10 eV wider."]}, "run_times": {"this_property": ["Our DFT code, r²SCAN+U single point with Bader charges (28 atoms, 128 k-points, spin-polarised): 57 s on 16 vCPUs (AMD EPYC)."]}}